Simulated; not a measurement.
{"material": "amorphous Si₈₈Zr₁₂ oxynitride with 80% N", "family": "silicate glasses and oxynitrides", "design": {"base": "Si", "second": "Zr", "second_percent": 12, "third": null, "third_percent": 0, "fourth": null, "fourth_percent": 0, "nitrogen": 80}, "nominal_atomic_percent": {"N": 47.06, "O": 11.76, "Si": 36.24, "Zr": 4.94}, "method": "One cell of this glass, which learned potentials quenched from the melt and DFT then relaxed. One cell's values scatter about the glass's. Springs kept the hot anions from pairing. So fast a quench leaves more disorder than a real glass has, and the composition may really crystallise or unmix. VASP then calculated the cells in r²SCAN+rVV10 at one k-point, without spin. A cell counts as relaxed if no force is over 0.15 eV/Å. A learned potential proposes how the ions follow a strain or a field, and directions in which it slides are pinned. That can leave one cell's modulus a fifth too high. The moduli are Voigt's averages, an upper bound. Neighbours are counted within 1.32 times the cation's usual distance to its three nearest anions, and their means are over the cations. The mean bond length averages each kind of bond's median. The formation energy is from the elements' crystals and molecules, whose runs had their own cutoff and k-meshes, with no correction. The electrons' responses are plain r²SCAN's. The spectrum is of independent electrons on a finer mesh, with the empty bands raised by HSE06's shift. Tauc's line is fitted where α is 30,000 to 200,000 per cm, and no gap is given where it ends well below the cells' lowest transitions. The index is at 633 nm, from ε∞ in a finite field, with that spectrum's dispersion.", "check_against_measurements": {"summary": "Against measurements on dense films and bulk glasses of oxides and oxynitrides, this method's mean error, and its root-mean-square error in a change, were: density 1% low and 5% (45 cases); Young's modulus 18% low and 21% (29 cases); index 1% high and 3% (34 cases); dielectric constant κ 3% low and 37% (76 cases); Tauc gap 13% low and 23% (31 cases, and 1 with no value). Over amorphous materials of all sorts, they were 1% high and 2% for 50 bond lengths, and 1% high and 13% for 53 coordination numbers. No formation energy or thermal conductivity was compared.", "properties": {"density": {"bar": "met", "least_change_taken_as_resolved": "12%"}, "Young's modulus": {"bar": "missed, with an error in a change of 21% (23% among films), against a bar of 11% and 64% for predicting no change", "least_change_taken_as_resolved": "26%"}, "refractive index": {"bar": "missed, with an error in a change of 4.1% among films, against a bar of 3.5% and 19% for predicting no change", "least_change_taken_as_resolved": "7%"}, "dielectric constant κ": {"bar": "missed, with an error in a change of 37% (45% among films), against a bar of 15% and 90% for predicting no change", "least_change_taken_as_resolved": "45%"}, "Tauc gap": {"bar": "missed, with an error in a change of 23%, against a bar of 9% and 39% for predicting no change", "least_change_taken_as_resolved": "26%"}, "mean bond length": {"bar": "missed, with an error in a change of 2.7% among films, against a bar of 2% and 22% for predicting no change", "least_change_taken_as_resolved": "4%"}, "mean coordination number": {"bar": "missed, with an error in a change of 13% (15% among films), against a bar of 10% and 69% for predicting no change", "least_change_taken_as_resolved": "17%"}}}, "atoms_in_the_cell": {"N": 48, "O": 12, "Si": 37, "Zr": 5}, "density_g_per_cm3": 3.353, "youngs_modulus_gpa": 219.304, "mean_coordination": 4.214, "mean_bond_length_angstrom": 1.798, "formation_energy_ev_per_atom": -1.482, "bulk_modulus_gpa": 155.938, "shear_modulus_gpa": 86.64, "failures": [], "structure_from_the_learned_potential": {"cubic_cell_side_angstrom": 10.536, "positions_angstrom": {"N": [[3.172, 0.037, 4.115], [2.347, 3.559, 7.935], [0.36, 10.315, 9.871], [5.016, 7.197, 6.915], [9.277, 9.217, 6.369], [5.139, 5.065, 8.094], [2.534, 2.457, 2.665], [6.26, 4.741, 0.162], [8.254, 0.754, 8.635], [5.778, 7.893, 10.332], [0.615, 7.133, 5.34], [6.177, 1.293, 3.813], [3.635, 2.958, 5.171], [2.346, 8.13, 2.624], [7.417, 3.532, 2.575], [0.746, 7.817, 0.158], [4.355, 9.85, 6.827], [4.746, 3.904, 2.871], [2.126, 0.067, 1.447], [0.427, 7.929, 8.227], [10.025, 1.491, 3.014], [6.15, 10.511, 10.339], [5.174, 1.914, 1.426], [2.726, 1.12, 7.213], [1.333, 1.993, 5.324], [9.936, 2.692, 9.585], [10.502, 1.014, 7.453], [8.511, 7.159, 4.577], [2.891, 5.662, 4.083], [4.559, 1.803, 9.013], [10.435, 6.754, 2.501], [1.473, 9.594, 6.127], [8.345, 1.239, 5.784], [10.253, 4.38, 6.708], [9.057, 4.688, 0.643], [1.864, 1.627, 9.803], [4.591, 9.466, 1.718], [9.557, 4.852, 3.693], [3.498, 9.851, 9.555], [6.629, 9.365, 5.462], [8.532, 8.782, 9.797], [7.749, 3.857, 8.251], [7.284, 2.419, 10.43], [5.506, 5.006, 5.153], [8.273, 0.153, 1.22], [8.141, 9.934, 3.7], [0.703, 5.312, 9.221], [2.419, 5.883, 6.897]], "O": [[3.611, 6.094, 1.349], [3.007, 6.874, 9.185], [5.048, 7.032, 3.129], [6.686, 8.868, 8.028], [7.484, 6.37, 8.98], [8.057, 3.752, 5.454], [3.455, 3.548, 0.184], [7.655, 6.194, 2.2], [3.236, 7.983, 5.181], [10.432, 9.362, 2.316], [7.491, 5.802, 6.549], [0.928, 3.793, 0.97]], "Si": [[0.772, 8.049, 1.872], [3.086, 2.752, 9.333], [10.041, 6.513, 4.197], [4.122, 4.439, 4.382], [0.302, 1.325, 9.091], [3.841, 6.299, 7.898], [5.727, 1.669, 10.331], [2.655, 2.672, 6.514], [3.821, 3.043, 1.7], [9.311, 10.51, 2.56], [7.527, 3.843, 0.9], [10.249, 8.738, 9.62], [6.01, 2.684, 2.846], [6.585, 4.966, 9.054], [3.916, 0.334, 8.149], [2.078, 10.49, 10.333], [5.829, 5.719, 6.607], [1.254, 0.669, 6.478], [7.908, 10.387, 10.122], [1.351, 6.911, 9.362], [8.55, 4.482, 6.856], [3.113, 9.545, 5.575], [8.976, 0.318, 7.055], [8.203, 8.73, 5.032], [1.128, 4.792, 7.613], [2.73, 1.756, 4.186], [3.431, 6.767, 2.822], [5.672, 8.777, 6.762], [10.462, 4.2, 10.318], [9.242, 5.605, 2.074], [8.288, 2.451, 9.075], [2.284, 6.643, 5.362], [7.204, 0.434, 4.846], [7.138, 7.907, 9.265], [4.864, 9.328, 0.028], [3.077, 9.717, 2.518], [0.275, 8.395, 6.554]], "Zr": [[9.732, 2.837, 4.641], [0.91, 1.882, 1.563], [6.372, 10.439, 2.207], [5.609, 6.398, 1.251], [7.365, 5.345, 4.15]]}}, "structure_relaxed_by_dft": {"cubic_cell_side_angstrom": 10.533, "positions_angstrom": {"N": [[3.171, 0.035, 4.116], [2.348, 3.553, 7.937], [0.357, 10.311, 9.862], [5.013, 7.193, 6.913], [9.275, 9.214, 6.366], [5.134, 5.063, 8.095], [2.536, 2.449, 2.668], [6.262, 4.747, 0.163], [8.232, 0.759, 8.621], [5.776, 7.885, 10.329], [0.615, 7.128, 5.34], [6.164, 1.288, 3.811], [3.634, 2.966, 5.175], [2.345, 8.132, 2.629], [7.407, 3.542, 2.578], [0.753, 7.825, 0.157], [4.35, 9.844, 6.828], [4.735, 3.903, 2.874], [2.138, 0.07, 1.447], [0.426, 7.927, 8.224], [10.032, 1.494, 3.029], [6.147, 10.509, 10.34], [5.175, 1.918, 1.423], [2.727, 1.109, 7.202], [1.336, 1.993, 5.323], [9.928, 2.694, 9.563], [10.498, 1.006, 7.45], [8.506, 7.147, 4.578], [2.881, 5.655, 4.083], [4.55, 1.796, 9.013], [10.437, 6.752, 2.495], [1.468, 9.587, 6.12], [8.353, 1.244, 5.769], [10.254, 4.366, 6.69], [9.058, 4.683, 0.644], [1.861, 1.624, 9.801], [4.595, 9.459, 1.719], [9.568, 4.847, 3.686], [3.499, 9.846, 9.555], [6.632, 9.356, 5.47], [8.529, 8.782, 9.785], [7.748, 3.864, 8.247], [7.281, 2.421, 10.422], [5.51, 5.008, 5.151], [8.269, 0.157, 1.224], [8.143, 9.927, 3.703], [0.695, 5.311, 9.213], [2.416, 5.878, 6.897]], "O": [[3.614, 6.102, 1.343], [3.004, 6.877, 9.175], [5.047, 7.021, 3.135], [6.665, 8.865, 8.035], [7.486, 6.368, 8.973], [8.05, 3.755, 5.452], [3.456, 3.546, 0.185], [7.652, 6.191, 2.194], [3.236, 7.978, 5.19], [10.432, 9.367, 2.311], [7.493, 5.809, 6.549], [0.928, 3.787, 0.961]], "Si": [[0.775, 8.05, 1.875], [3.083, 2.751, 9.332], [10.041, 6.509, 4.191], [4.122, 4.441, 4.388], [0.302, 1.326, 9.084], [3.838, 6.292, 7.89], [5.727, 1.672, 10.323], [2.66, 2.665, 6.518], [3.821, 3.04, 1.703], [9.31, 10.514, 2.564], [7.521, 3.844, 0.901], [10.244, 8.738, 9.614], [6.005, 2.683, 2.855], [6.579, 4.963, 9.053], [3.912, 0.329, 8.15], [2.074, 10.479, 10.331], [5.83, 5.716, 6.611], [1.249, 0.667, 6.469], [7.909, 10.389, 10.119], [1.346, 6.911, 9.358], [8.546, 4.491, 6.853], [3.111, 9.545, 5.573], [8.97, 0.32, 7.045], [8.205, 8.719, 5.031], [1.13, 4.787, 7.612], [2.736, 1.758, 4.19], [3.425, 6.767, 2.827], [5.665, 8.774, 6.759], [10.455, 4.196, 10.306], [9.254, 5.597, 2.069], [8.281, 2.452, 9.064], [2.282, 6.638, 5.362], [7.2, 0.432, 4.843], [7.135, 7.903, 9.266], [4.86, 9.317, 0.022], [3.079, 9.716, 2.521], [0.27, 8.392, 6.551]], "Zr": [[9.738, 2.839, 4.668], [0.92, 1.886, 1.572], [6.364, 10.44, 2.187], [5.609, 6.398, 1.248], [7.361, 5.336, 4.147]]}}, "run_times": ["melt and quench on the learned potential PET-MAD-S 1.6 (with VASP's single points, to correct its pressure), 6 runs (102 atoms): 6,476 to 6,923 s each on 4 vCPUs (AMD EPYC).", "r²SCAN+rVV10 relaxation in VASP, 6 runs (102 atoms): 184 to 371 s each on 16 vCPUs (AMD EPYC, Intel Xeon).", "r²SCAN response to a field in VASP, 4 runs (102 atoms): 1,332 to 1,871 s each on 16 vCPUs (AMD EPYC, Intel Xeon).", "r²SCAN+rVV10 force constants in VASP, 4 runs (102 atoms): 438 to 684 s each on 16 vCPUs (AMD EPYC, Intel Xeon).", "r²SCAN+rVV10 elastic constants in VASP, 6 runs (102 atoms): 799 to 942 s each on 16 vCPUs (AMD EPYC).", "HSE06 levels in VASP, 4 runs (102 atoms): 92 to 187 s each on 16 vCPUs (AMD EPYC, Intel Xeon).", "r²SCAN optical spectrum in VASP, 4 runs (102 atoms): 299 to 755 s each on 16 vCPUs (AMD EPYC)."]}